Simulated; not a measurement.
{"material": "Al₀.₀₆₂₅Ga₀.₉₃₇₅N/In₀.₁₂₅Al₀.₃₇₅Ga₀.₅N on GaN(0001)", "family": "junctions of wurtzite nitrides and oxides", "design": {"substrate": "GaN", "face": "0001", "first": "Al0.0625Ga0.9375N", "second": "In0.125Al0.375Ga0.5N"}, "junction": "Al₀.₀₆₂₅Ga₀.₉₃₇₅N/In₀.₁₂₅Al₀.₃₇₅Ga₀.₅N on GaN(0001)", "substrate": "GaN", "face": "0001", "method": "VASP 6.6.1, with our DFT code for larger cells. Each layer is strained to the substrate's lattice and relaxed in r²SCAN+rVV10. Its band edges are HSE06's, plus the shift that spin–orbit coupling gives the valence edge in r²SCAN. A superlattice of the two, relaxed in r²SCAN, lines them up. An alloy's conduction edge is the centre of its lowest unfolded valley. For the second layer, our DFT code then relaxed the small cell and several random ones of 256 atoms in r²SCAN+rVV10, under the same strain, and calculated their levels in HSE06. The random cells' mean edges take the place of the small cell's. They are lined up with that cell by the mean potential at their atoms. The two programs' energies are matched at the small cell's highest filled and lowest empty levels, and our DFT code's unfolded weights are scaled to match VASP's in the small cell. The superlattice, the spin–orbit shift and the structures that are shown are the small cell's.", "check_against_measurements": {"summary": "Against ten measured wurtzite junctions, all with GaN or ZnO as one side, changes in the barrier for holes were worse than predicting none. That comes from ScAlN on GaN, which missed a second-hand value (Jin et al., 2020, as quoted by Lonergan et al., 2026) by 0.79 eV. Our DFT code gives the same barrier within 0.01, and the cause is unchecked. Scandium was left out of these rules after that was seen. The other nine missed by 0.07 on average, where their measured barriers average only 0.11 and none is over 0.25, so they miss the bar too. Of four barriers for electrons, two came out at about half the measured value, and one at over twice it. Larger barriers are unchecked, and the gaps weren't scored.", "properties": {"barrier for electrons": {"bar": "missed, with only four measured junctions against the six needed, which were 0.18 eV off on barriers that average 0.33", "least_change_taken_as_resolved": "0.35 eV"}, "barrier for holes": {"bar": "missed, with an error in a change of 0.25 eV, or 0.09 without one junction with scandium, where predicting no change has 0.17 and the bar is half of that", "least_change_taken_as_resolved": "0.35 eV"}}, "failed": {"barrier for holes, counting one junction with scandium, which was then left out of the family": "an error in a change of 0.25 eV, against a bar of 0.09 and 0.17 for predicting no change"}}, "limits": "The atoms are at rest and the interfaces abrupt. Each layer is taken as coherent and uniform, whether or not it could be grown so. This method's gaps are mostly too small, by up to about 0.3 eV in cubic III–V compounds, 0.5 in cubic II–VI ones and 0.9 in ZnO, so it can close a narrow gap that is really open. On this polar face the layers' polarisation gives them fields. The barriers are the steps at the interfaces, without those. In the second layer, the small cell lines indium up in a chain, which tends to lift and split its top valence levels. That is why the edges are from larger cells. The splitting and the structures that are shown, the superlattice's too, have the chain, and aren't the random alloy's. The random cells' standard errors are only from the scatter between them, and their edges aren't known to have converged with their size. In the second layer, the highest level of some random cells is a tail state with little of Γ's weight, and their band itself lies lower. The alloy of the first layer has only its small cell. An alloy's small cell can split its top valence bands without any strain, which lifts its valence edge. The small cell also mixes the valleys, so the conduction edge can lie 0.3 eV or more above the cell's lowest level, and is then uncertain by about 0.1. The line-up is the mean over two cuts of the alloy's cell, of which the first is shown. The check against measurements was made without the larger cells, so it doesn't test that step.", "definition": "A barrier is the step in energy that a carrier meets in passing from the first layer into the second, as the mean of the superlattice's two interfaces. For electrons it is the second layer's conduction edge less the first's, and for holes the first layer's valence edge less the second's.", "barriers_eV": {"HSE06": {"electrons": -0.034, "holes": 0.122}, "HSE06 with spin–orbit coupling": {"electrons": -0.034, "holes": 0.123}}, "alignment_as_calculated": "of type II, with electrons in the second layer and holes in the first, whose edges lie 3.31 eV apart, though its smaller barrier is near enough to zero for the method's error to change the type", "fields_along_0001_in_the_superlattices_layers_MV_per_cm": [0.1, 0.3], "first_layer": {"material": "Al0.0625Ga0.9375N", "cell": "one special quasirandom structure of 32 atoms", "unstrained_a_by_Vegards_law_A": 3.177, "mean_strain_in_plane_percent": 0.16, "strain_along_growth_axis_percent": -0.05, "mean_tensile_stress_in_plane_GPa": 0.8, "mean_bond_lengths_A": {"Al–N": 1.897, "Ga–N": 1.948}, "band_gap_eV": {"HSE06": 3.349, "HSE06 with spin–orbit coupling": 3.346}, "HSE06_valleys_above_conduction_edge_eV": {"Γ": [0.0], "U": [2.1, 2.1, 2.1], "K": [2.98], "M": [3.01, 3.01, 3.01]}, "r2SCAN_splitting_of_top_two_valence_bands_by_strain_and_the_cells_low_symmetry_eV": 0.004, "structure_before_relaxing": {"cell_A": [[6.364, 0.0, 0.0], [-3.182, 5.511, 0.0], [0.0, 0.0, 10.326]], "symbols": ["Al", "N", "Ga", "N", "Ga", "N", "Ga", "N", "Ga", "N", "Ga", "N", "Ga", "N", "Ga", "N", "Ga", "N", "Ga", "N", "Ga", "N", "Ga", "N", "Ga", "N", "Ga", "N", "Ga", "N", "Ga", "N"], "positions_A": [[0.0, 1.837, 1.291], [0.0, 1.837, 3.227], [1.591, 0.919, 3.872], [1.591, 0.919, 0.645], [0.0, 1.837, 6.454], [0.0, 1.837, 8.39], [1.591, 0.919, 9.035], [1.591, 0.919, 5.809], [-1.591, 4.593, 1.291], [-1.591, 4.593, 3.227], [0.0, 3.674, 3.872], [0.0, 3.674, 0.645], [-1.591, 4.593, 6.454], [-1.591, 4.593, 8.39], [0.0, 3.674, 9.035], [0.0, 3.674, 5.809], [3.182, 1.837, 1.291], [3.182, 1.837, 3.227], [4.773, 0.919, 3.872], [4.773, 0.919, 0.645], [3.182, 1.837, 6.454], [3.182, 1.837, 8.39], [4.773, 0.919, 9.035], [4.773, 0.919, 5.809], [1.591, 4.593, 1.291], [1.591, 4.593, 3.227], [3.182, 3.674, 3.872], [3.182, 3.674, 0.645], [1.591, 4.593, 6.454], [1.591, 4.593, 8.39], [3.182, 3.674, 9.035], [3.182, 3.674, 5.809]]}, "structure_after_relaxing": {"cell_A": [[6.364, 0.0, 0.0], [-3.182, 5.511, 0.0], [0.0, 0.0, 10.33]], "symbols": ["Al", "N", "Ga", "N", "Ga", "N", "Ga", "N", "Ga", "N", "Ga", "N", "Ga", "N", "Ga", "N", "Ga", "N", "Ga", "N", "Ga", "N", "Ga", "N", "Ga", "N", "Ga", "N", "Ga", "N", "Ga", "N"], "positions_A": [[-0.0, 1.837, 1.282], [-0.0, 1.837, 3.179], [1.585, 0.922, 3.859], [1.556, 0.939, 0.671], [0.0, 1.837, 6.452], [-0.0, 1.837, 8.399], [1.588, 0.92, 9.043], [1.589, 0.92, 5.811], [-1.59, 4.594, 1.284], [-1.591, 4.593, 3.234], [-0.0, 3.667, 3.859], [0.0, 3.634, 0.671], [-1.589, 4.594, 6.45], [-1.588, 4.594, 8.404], [-0.0, 3.671, 9.043], [-0.0, 3.672, 5.811], [3.182, 1.836, 1.284], [3.182, 1.837, 3.234], [4.779, 0.922, 3.859], [4.808, 0.939, 0.671], [3.182, 1.835, 6.45], [3.182, 1.834, 8.404], [4.776, 0.92, 9.043], [4.775, 0.92, 5.811], [1.59, 4.594, 1.284], [1.591, 4.593, 3.234], [3.182, 3.674, 3.868], [3.182, 3.674, 0.65], [1.589, 4.594, 6.45], [1.588, 4.594, 8.404], [3.182, 3.674, 9.033], [3.182, 3.674, 5.82]]}}, "second_layer": {"material": "In0.125Al0.375Ga0.5N", "cell": "one special quasirandom structure of 32 atoms, and 12 random cells of 256 for its edges", "unstrained_a_by_Vegards_law_A": 3.197, "mean_strain_in_plane_percent": -0.47, "strain_along_growth_axis_percent": 0.5, "mean_tensile_stress_in_plane_GPa": -1.8, "mean_bond_lengths_A": {"Al–N": 1.903, "Ga–N": 1.951, "In–N": 2.091}, "band_gap_eV": {"HSE06": 3.437, "HSE06 with spin–orbit coupling": 3.436}, "standard_errors_of_the_random_cells_mean_eV": {"valence_edge": 0.015, "conduction_edge": 0.004, "gap": 0.018}, "small_cells_HSE06_valleys_above_its_own_conduction_edge_eV": {"Γ": [0.0], "U": [1.97, 1.94, 1.94], "K": [2.6], "M": [2.92, 2.81, 2.81]}, "small_cells_r2SCAN_splitting_of_top_two_valence_bands_by_strain_and_its_low_symmetry_eV": 0.23, "small_cells_own_highest_level_above_the_valence_edge_eV": 0.18, "structure_before_relaxing": {"cell_A": [[6.364, 0.0, 0.0], [-3.182, 5.511, 0.0], [0.0, 0.0, 10.367]], "symbols": ["Al", "N", "Ga", "N", "In", "N", "Ga", "N", "Al", "N", "Ga", "N", "In", "N", "Ga", "N", "Ga", "N", "Ga", "N", "Al", "N", "Al", "N", "Ga", "N", "Ga", "N", "Al", "N", "Al", "N"], "positions_A": [[0.0, 1.837, 1.296], [0.0, 1.837, 3.24], [1.591, 0.919, 3.888], [1.591, 0.919, 0.648], [0.0, 1.837, 6.48], [0.0, 1.837, 8.423], [1.591, 0.919, 9.071], [1.591, 0.919, 5.832], [-1.591, 4.593, 1.296], [-1.591, 4.593, 3.24], [0.0, 3.674, 3.888], [0.0, 3.674, 0.648], [-1.591, 4.593, 6.48], [-1.591, 4.593, 8.423], [0.0, 3.674, 9.071], [0.0, 3.674, 5.832], [3.182, 1.837, 1.296], [3.182, 1.837, 3.24], [4.773, 0.919, 3.888], [4.773, 0.919, 0.648], [3.182, 1.837, 6.48], [3.182, 1.837, 8.423], [4.773, 0.919, 9.071], [4.773, 0.919, 5.832], [1.591, 4.593, 1.296], [1.591, 4.593, 3.24], [3.182, 3.674, 3.888], [3.182, 3.674, 0.648], [1.591, 4.593, 6.48], [1.591, 4.593, 8.423], [3.182, 3.674, 9.071], [3.182, 3.674, 5.832]]}, "structure_after_relaxing": {"cell_A": [[6.364, 0.0, 0.0], [-3.182, 5.511, 0.0], [0.0, 0.0, 10.39]], "symbols": ["Al", "N", "Ga", "N", "In", "N", "Ga", "N", "Al", "N", "Ga", "N", "In", "N", "Ga", "N", "Ga", "N", "Ga", "N", "Al", "N", "Al", "N", "Ga", "N", "Ga", "N", "Al", "N", "Al", "N"], "positions_A": [[-0.019, 1.826, 1.28], [-0.022, 1.824, 3.188], [1.598, 0.923, 3.809], [1.56, 0.901, 0.739], [0.01, 1.843, 6.513], [-0.026, 1.822, 8.635], [1.612, 0.931, 9.181], [1.732, 1.0, 5.73], [-1.61, 4.582, 1.28], [-1.613, 4.58, 3.188], [0.007, 3.679, 3.809], [-0.031, 3.656, 0.739], [-1.581, 4.598, 6.513], [-1.617, 4.578, 8.635], [0.021, 3.686, 9.181], [0.141, 3.756, 5.73], [3.191, 1.843, 1.28], [3.196, 1.845, 3.212], [4.756, 0.909, 3.88], [4.791, 0.929, 0.612], [3.183, 1.838, 6.481], [3.214, 1.856, 8.433], [4.757, 0.909, 9.105], [4.652, 0.849, 5.844], [1.6, 4.598, 1.28], [1.605, 4.601, 3.212], [3.165, 3.664, 3.88], [3.2, 3.685, 0.612], [1.592, 4.593, 6.481], [1.623, 4.611, 8.433], [3.166, 3.665, 9.105], [3.061, 3.604, 5.844]]}}, "superlattice_before_relaxing": {"cell_A": [[6.364, 0.0, 0.0], [-3.182, 5.511, 0.0], [0.0, 0.0, 31.08]], "symbols": ["Al", "N", "Ga", "N", "Ga", "N", "Ga", "N", "Ga", "N", "Ga", "N", "Ga", "N", "Ga", "N", "Ga", "N", "Ga", "N", "Ga", "N", "Ga", "N", "Ga", "N", "Ga", "N", "Ga", "N", "Ga", "N", "Al", "N", "Ga", "N", "Ga", "N", "Ga", "N", "Ga", "N", "Ga", "N", "Ga", "N", "Ga", "N", "Al", "N", "Ga", "N", "In", "N", "Ga", "N", "Al", "N", "Ga", "N", "In", "N", "Ga", "N", "Ga", "N", "Ga", "N", "Al", "N", "Al", "N", "Ga", "N", "Ga", "N", "Al", "N", "Al", "N", "Al", "N", "Ga", "N", "Al", "N", "Ga", "N", "Ga", "N", "Ga", "N", "Ga", "N", "Ga", "N"], "positions_A": [[-0.0, 1.837, 1.282], [-0.0, 1.837, 3.179], [1.585, 0.922, 3.859], [1.556, 0.939, 0.671], [0.0, 1.837, 6.452], [-0.0, 1.837, 8.399], [1.588, 0.92, 9.043], [1.589, 0.92, 5.811], [-1.59, 4.594, 1.284], [-1.591, 4.593, 3.234], [-0.0, 3.667, 3.859], [-0.0, 3.634, 0.671], [-1.589, 4.594, 6.45], [-1.588, 4.594, 8.404], [-0.0, 3.671, 9.043], [-0.0, 3.672, 5.811], [3.182, 1.836, 1.284], [3.182, 1.837, 3.234], [4.779, 0.922, 3.859], [4.808, 0.939, 0.671], [3.182, 1.835, 6.45], [3.182, 1.834, 8.404], [4.776, 0.92, 9.043], [4.775, 0.92, 5.811], [1.59, 4.594, 1.284], [1.591, 4.593, 3.234], [3.182, 3.674, 3.868], [3.182, 3.674, 0.65], [1.589, 4.594, 6.45], [1.588, 4.594, 8.404], [3.182, 3.674, 9.033], [3.182, 3.674, 5.82], [-0.0, 1.837, 11.612], [-0.0, 1.837, 13.509], [1.585, 0.922, 14.189], [1.556, 0.939, 11.001], [-1.59, 4.594, 11.615], [-1.591, 4.593, 13.565], [-0.0, 3.667, 14.189], [-0.0, 3.634, 11.001], [3.182, 1.836, 11.615], [3.182, 1.837, 13.565], [4.779, 0.922, 14.189], [4.808, 0.939, 11.001], [1.59, 4.594, 11.615], [1.591, 4.593, 13.565], [3.182, 3.674, 14.199], [3.182, 3.674, 10.98], [-0.019, 1.826, 16.776], [-0.022, 1.824, 18.683], [1.598, 0.923, 19.305], [1.56, 0.901, 16.235], [0.01, 1.843, 22.009], [-0.026, 1.822, 24.131], [1.612, 0.931, 24.676], [1.732, 1.0, 21.226], [-1.61, 4.582, 16.776], [-1.613, 4.58, 18.683], [0.007, 3.679, 19.305], [-0.031, 3.656, 16.235], [-1.581, 4.598, 22.009], [-1.617, 4.578, 24.131], [0.021, 3.686, 24.676], [0.141, 3.756, 21.226], [3.191, 1.843, 16.776], [3.196, 1.845, 18.708], [4.756, 0.909, 19.376], [4.791, 0.929, 16.108], [3.183, 1.838, 21.976], [3.214, 1.856, 23.928], [4.757, 0.909, 24.6], [4.652, 0.849, 21.34], [1.6, 4.598, 16.776], [1.605, 4.601, 18.708], [3.165, 3.664, 19.376], [3.2, 3.685, 16.108], [1.592, 4.593, 21.976], [1.623, 4.611, 23.928], [3.166, 3.665, 24.6], [3.061, 3.604, 21.34], [-0.019, 1.826, 27.166], [-0.022, 1.824, 29.073], [1.598, 0.923, 29.694], [1.56, 0.901, 26.624], [-1.61, 4.582, 27.166], [-1.613, 4.58, 29.073], [0.007, 3.679, 29.694], [-0.031, 3.656, 26.624], [3.191, 1.843, 27.166], [3.196, 1.845, 29.098], [4.756, 0.909, 29.766], [4.791, 0.929, 26.497], [1.6, 4.598, 27.166], [1.605, 4.601, 29.098], [3.165, 3.664, 29.766], [3.2, 3.685, 26.497]]}, "superlattice_after_relaxing": {"cell_A": [[6.364, 0.0, 0.0], [-3.182, 5.511, 0.0], [0.0, 0.0, 31.08]], "symbols": ["Al", "N", "Ga", "N", "Ga", "N", "Ga", "N", "Ga", "N", "Ga", "N", "Ga", "N", "Ga", "N", "Ga", "N", "Ga", "N", "Ga", "N", "Ga", "N", "Ga", "N", "Ga", "N", "Ga", "N", "Ga", "N", "Al", "N", "Ga", "N", "Ga", "N", "Ga", "N", "Ga", "N", "Ga", "N", "Ga", "N", "Ga", "N", "Al", "N", "Ga", "N", "In", "N", "Ga", "N", "Al", "N", "Ga", "N", "In", "N", "Ga", "N", "Ga", "N", "Ga", "N", "Al", "N", "Al", "N", "Ga", "N", "Ga", "N", "Al", "N", "Al", "N", "Al", "N", "Ga", "N", "Al", "N", "Ga", "N", "Ga", "N", "Ga", "N", "Ga", "N", "Ga", "N"], "positions_A": [[-0.006, 1.833, 1.25], [-0.006, 1.834, 3.15], [1.578, 0.919, 3.835], [1.544, 0.933, 0.625], [-0.007, 1.833, 6.438], [-0.005, 1.834, 8.392], [1.585, 0.918, 9.042], [1.583, 0.916, 5.794], [-1.596, 4.59, 1.253], [-1.597, 4.589, 3.207], [-0.007, 3.663, 3.835], [-0.011, 3.626, 0.625], [-1.595, 4.59, 6.437], [-1.593, 4.592, 8.398], [-0.004, 3.669, 9.042], [-0.006, 3.668, 5.794], [3.171, 1.83, 1.25], [3.174, 1.833, 3.205], [4.772, 0.918, 3.831], [4.802, 0.935, 0.644], [3.176, 1.831, 6.436], [3.179, 1.832, 8.398], [4.771, 0.918, 9.046], [4.769, 0.916, 5.791], [1.579, 4.587, 1.25], [1.583, 4.588, 3.205], [3.175, 3.67, 3.842], [3.176, 3.671, 0.623], [1.583, 4.591, 6.436], [1.585, 4.593, 8.398], [3.178, 3.672, 9.032], [3.176, 3.671, 5.801], [0.001, 1.838, 11.617], [0.006, 1.841, 13.517], [1.581, 0.921, 14.217], [1.554, 0.938, 11.003], [-1.589, 4.594, 11.62], [-1.585, 4.597, 13.573], [-0.003, 3.665, 14.217], [-0.001, 3.633, 11.003], [3.179, 1.834, 11.627], [3.179, 1.836, 13.583], [4.786, 0.926, 14.198], [4.807, 0.938, 11.009], [1.587, 4.591, 11.627], [1.588, 4.591, 13.583], [3.189, 3.678, 14.208], [3.18, 3.673, 10.986], [0.002, 1.838, 16.786], [-0.004, 1.835, 18.692], [1.61, 0.929, 19.32], [1.556, 0.901, 16.189], [0.012, 1.844, 22.021], [-0.025, 1.823, 24.145], [1.617, 0.933, 24.684], [1.736, 1.002, 21.241], [-1.589, 4.594, 16.781], [-1.595, 4.591, 18.688], [0.019, 3.686, 19.32], [-0.032, 3.653, 16.189], [-1.58, 4.599, 22.021], [-1.616, 4.578, 24.145], [0.025, 3.689, 24.684], [0.145, 3.758, 21.241], [3.193, 1.843, 16.763], [3.199, 1.847, 18.703], [4.764, 0.914, 19.368], [4.819, 0.945, 16.15], [3.189, 1.842, 21.981], [3.22, 1.859, 23.939], [4.759, 0.91, 24.618], [4.657, 0.852, 21.339], [1.601, 4.6, 16.763], [1.608, 4.603, 18.703], [3.174, 3.67, 19.366], [3.225, 3.699, 16.157], [1.599, 4.597, 21.981], [1.629, 4.615, 23.939], [3.168, 3.666, 24.62], [3.066, 3.608, 21.338], [-0.014, 1.829, 27.167], [-0.015, 1.828, 29.065], [1.571, 0.911, 29.74], [1.562, 0.901, 26.63], [-1.604, 4.585, 27.172], [-1.603, 4.586, 29.074], [-0.016, 3.661, 29.74], [-0.03, 3.658, 26.63], [3.185, 1.837, 27.196], [3.179, 1.833, 29.142], [4.776, 0.92, 29.771], [4.788, 0.927, 26.52], [1.592, 4.595, 27.196], [1.586, 4.593, 29.141], [3.182, 3.674, 29.76], [3.198, 3.683, 26.524]]}, "run_times": ["r²SCAN+rVV10 relaxation of the 32-atom cell in our DFT code (32 atoms): 13 s on 16 vCPUs (AMD EPYC).", "HSE06 levels of the 32-atom cell in our DFT code (32 atoms): 69 s on 16 vCPUs (Intel Xeon).", "r²SCAN+rVV10 relaxation of a random cell of 256 atoms in our DFT code, 12 runs (256 atoms): 131 to 962 s each on 32 vCPUs (AMD EPYC, Intel Xeon).", "HSE06 levels of a random cell of 256 atoms in our DFT code, 6 runs (256 atoms): 112 to 380 s each on 32 vCPUs (AMD EPYC, Intel Xeon).", "HSE06 levels of a random cell of 256 atoms in our DFT code, 6 runs (256 atoms): 15 to 24 s each on one H100."]}